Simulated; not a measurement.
{"formula": "MgAgGa6", "space_group": "Cmmm", "property": "electric field gradients and quadrupole couplings", "method": {"name": "r²SCAN", "program": "dft", "known_error": "In our tests on 74 crystals, 83 quadrupole couplings of various elements lay typically 10% from the measured ones, and within 25% four times in five, though small ones can be far off."}, "notes": ["The gradients are for atoms at rest. Vzz is the tensor's principal value of largest size. A coupling is the size of eQVzz/h, for the isotope's tabulated quadrupole moment Q (Stone, IAEA, INDC(NDS)-0833, 2021). A site's number counts its element's sites in the structure's order."], "caution": "Some of these results are doubtful; see the notes after them.", "structure": {"cell": {"a": 6.364, "b": 9.715, "c": 4.705}, "sites": [["Mg", "2a", 0, 0, 0], ["Ag", "2b", 0.5, 0, 0], ["Ga", "4e", 0.25, 0.25, 0], ["Ga", "4h", 0.2919, 0, 0.5], ["Ga", "4j", 0, 0.207, 0.5]], "relaxed_in": "r²SCAN", "starting_structure": "a calculated one from the Alexandria database"}, "values": {"sites": {"Mg": {"Vzz_1e21_V_per_m2": 0.39, "asymmetry": 0.37, "isotope": "25Mg", "quadrupole_coupling_size_MHz": 1.9, "highest_NQR_line_MHz": 0.556}, "Ag": {"Vzz_1e21_V_per_m2": 3.91, "asymmetry": 0.79}, "Ga1": {"Vzz_1e21_V_per_m2": -3.1, "asymmetry": 0.31, "Vzz_axis": "towards a neighbouring Mg", "isotope": "69Ga", "quadrupole_coupling_size_MHz": 12.8, "highest_NQR_line_MHz": 6.5}, "Ga2": {"Vzz_1e21_V_per_m2": 5.77, "asymmetry": 0.57, "Vzz_axis": "along b", "isotope": "69Ga", "quadrupole_coupling_size_MHz": 23.8, "highest_NQR_line_MHz": 12.6}, "Ga3": {"Vzz_1e21_V_per_m2": 1.41, "asymmetry": 0.64, "Vzz_axis": "along b", "isotope": "69Ga", "quadrupole_coupling_size_MHz": 5.83, "highest_NQR_line_MHz": 3.11}}}, "ground_state": {"method": "r²SCAN", "program": "dft", "energy_above_hull_meV_per_atom": 137, "magnetic_order": "none"}, "notes_on_the_results": {"notes": ["At Ga3, a coarser mesh of k-points changes the gradient by 8%.", "By Löwdin's projections, Ga1's p orbital along the axis of Vzz holds 0.78 electrons, and the two across it 0.62 each on average; Ga2's p orbital along the axis of Vzz holds 0.57 electrons, and the two across it 0.79 each on average; Ga3's p orbital along the axis of Vzz holds 0.63 electrons, and the two across it 0.66 each on average. These counts move charge from anions to cations, so they compare only between sites with like neighbours, and to about 0.03 electron. In our tests such counts followed large changes of a gradient, but not always those of about 10%.", "At Mg and Ag, a coarser mesh of k-points may change the gradient by up to a quarter, or by 0.04 × 10²¹ V/m² where it is small."]}, "run_times": {"this_property": ["r²SCAN single point with electric field gradients, 2 runs (8 atoms): 12 s (1,408 k-points) and 20 s (2,592 k-points) on 16 vCPUs (AMD EPYC).", "r²SCAN single point (8 atoms, 672 k-points): 26 s on 4 vCPUs (AMD EPYC).", "Together these used 10 vCPU-minutes."]}}